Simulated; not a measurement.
{"formula": "CaIn2Se4", "space_group": "Cccm", "property": "electric field gradients and quadrupole couplings", "method": {"name": "r²SCAN+rVV10", "program": "dft", "known_error": "In our tests on 74 crystals, 83 quadrupole couplings of various elements lay typically 10% from the measured ones, and within 25% four times in five, though small ones can be far off."}, "notes": ["The gradients are for atoms at rest. Vzz is the tensor's principal value of largest size. A coupling is the size of eQVzz/h, for the isotope's tabulated quadrupole moment Q (Stone, IAEA, INDC(NDS)-0833, 2021). A site's number counts its element's sites in the structure's order.", "Spin–orbit coupling is left out, which can move the gradients at and beside In. In our tests it moved some heavy elements' by next to nothing, and Bi's in Bi₂Se₃ by over half.", "The remaining notes are on the crystal's structure and ground state.", "The gap in r²SCAN+rVV10 is typically 20 to 30% too narrow, by our tests."], "values": {"sites": {"Ca": {"Vzz_1e21_V_per_m2": -1.12, "asymmetry": 0.38, "isotope": "43Ca", "quadrupole_coupling_size_MHz": 1.11, "highest_NQR_line_MHz": 0.234}, "In": {"Vzz_1e21_V_per_m2": -8.17, "asymmetry": 0.73, "Vzz_axis": "at 15° to its shortest bond (to Se)", "isotope": "115In", "quadrupole_coupling_size_MHz": 152, "highest_NQR_line_MHz": 24.3}, "Se1": {"Vzz_1e21_V_per_m2": -20.3, "asymmetry": 0.27}, "Se2": {"Vzz_1e21_V_per_m2": -20.3, "asymmetry": 0.7}}}, "structure": {"cell": {"a": 6.756, "b": 10.603, "c": 10.683}, "sites": [["Ca", "4a", 0, 0, 0.25], ["In", "8l", 0.0039, 0.2774, 0], ["Se", "8k", 0.25, 0.25, 0.1859], ["Se", "8l", 0.2147, 0.9333, 0]], "relaxed_in": "r²SCAN+rVV10", "starting_structure": "a calculated one, made by putting other elements into a structure from the Materials Project or the Crystallography Open Database and relaxing it with the learned potential PET-OMat"}, "ground_state": {"method": "r²SCAN+rVV10", "program": "dft", "energy_above_hull_meV_per_atom": 24, "magnetic_order": "none"}, "notes_on_the_results": {"notes": ["By Löwdin's projections, In's p orbital along the axis of Vzz holds 0.54 electrons, and the two across it 0.52 each on average. These counts move charge from anions to cations, so they compare only between sites with like neighbours, and to about 0.03 electron. In our tests an imbalance of under 0.2 electron followed the gradient poorly."]}, "run_times": {"this_property": ["r²SCAN+rVV10 single point with electric field gradients (14 atoms, 108 k-points): 31 s on 4 vCPUs (AMD EPYC).", "r²SCAN+rVV10 single point (14 atoms, 108 k-points): 46 s on 4 vCPUs (AMD EPYC).", "Together these used 5.1 vCPU-minutes."]}}